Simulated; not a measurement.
{"title": "A matched pair for the selective deposition of Mo: Mo(PhEt)₂, with no inhibitor, on Mo(110) and on hydroxylated Si₃N₄", "precursor": "Mo(PhEt)₂ [bis(ethylbenzene)molybdenum]", "co-reactant": "H₂ [hydrogen]", "series": ["Selective deposition: each precursor, with no inhibitor, on two surfaces. The first is bare Mo(110), and the second is β-Si₃N₄(0001) with 6.0 OH and 6.0 NH per nm²", "Selective deposition: Mo(PhEt)₂ [bis(ethylbenzene)molybdenum], with no inhibitor, on two surfaces. The first is bare Mo(110), and the second is each member in turn"], "method": "Plane-wave PAW DFT, on periodic slabs. Learned potentials quenched any glass and proposed the poses and paths, and r²SCAN+rVV10 refined the lowest, so it gives the structures, bond lengths and charges. The other functionals' energies are single points on those structures, with hybrids only where the slab has a gap. A lower pose or path may exist, and only a few sorts of first reaction were searched.", "known_errors": "Such calculations failed our test of whether they predict a measured selectivity. A kinetic rule, which we fixed beforehand, turned their energies into a call of growth on one surface, on the other, or with no selectivity. It was right for 22 of 50 published cases (44%), where always saying “no selectivity” is right for 25. Of the 25 selective cases it got 6 and had 3 backwards, and it called 9 of the other 25 selective. Where all the functionals agreed it was right for 19 of 38. On 24 further cases it got 11, as does that same guess. This tests the slabs, the energies and that rule together, and says nothing of any one energy's accuracy. The simpler comparisons of rates that are given here weren't tested themselves, and neither they nor the methods' agreement should be read as a forecast of whether or where a film grows. Each surface is one small, ideal patch, which is taken to stay as it is. A rate is that of the most reactive site that was found, however scarce, so a face with few such sites can seem as reactive as one with many. Steps, grain boundaries, dirt, later reactions, the precursor's decomposition in the gas and the growth of nuclei are left out, so a ratio of first steps' rates isn't a film's selectivity. This method's transition states missed our check against measurements: r²SCAN+rVV10 put 18 of 19, mostly of small molecules on silicon and metals, lower against the gas than experiments do, and was off by 0.38 eV on average (76% of their mean size, or 3.7 decades in a rate at 250 °C), and rev-vdW-DF2 by 0.30 eV (59%). A second check judged r²SCAN+rVV10's mean errors by pass marks that we fixed beforehand. Its measurements are mostly of small molecules, and its desorptions mostly of weakly bound ones, near 200 K. The 55 free-energy barriers to desorption from metals were 22% off, mostly too high, which passes, but is no better than guessing one value for all (rev-vdW-DF2 was 30% off, mostly too low, and misses). Without Au and Ag r²SCAN+rVV10's error is 32%, which would miss. The 31 on bare oxides and graphite were 18% off, which passes (rev-vdW-DF2 was 29% off, and misses). The 20 prefactors of desorption were 1.5 decades off, mostly too high, which only just passes, but is no better than guessing one value for all. The 16 free-energy barriers to a first reaction on metals were 26% off, mostly too low, which misses (rev-vdW-DF2 was 26% off, mostly too low, and misses). The 14 free-energy barriers to a layer's decomposition on metals were 51% off, mostly too high, which misses, and is no better than guessing one value for all (rev-vdW-DF2 was 50% off, and misses). The worst was four times too high, in a perfect layer that left its fragments no free site, and 3 more layers gave no value. The 10 chances that a precursor reacts at a collision were 4.2 decades off, too high in 8, which misses, and is no better than guessing one value for all (rev-vdW-DF2 was 4.0 decades off, too high in 8, and misses). About half of those references are our estimates from the dose that saturates a face, whereas the calculation is for its best site. The 12 chances that H₂ or CH₄ reacts at a collision with a metal were 1.6 decades off, too high in 12, which passes (rev-vdW-DF2 was 1.0 decades off, too high in 10, and passes). The 43 full layers' densities were 27% off, which misses. On metals the outcome was right for 42 of 43 molecules that react on heating, and 18 of 27 that leave whole, which misses. Another 5 of its slowest cases hadn't ended. No rate was checked for a precursor of Mo, Ru or Hf, on a native oxide, or for any precursor on a layer. The hydroxylated Si₃N₄ slab isn't in its lowest form. The values here count from the slab as it was prepared, unless they say otherwise.", "definitions": "Energies are electronic ones, in eV, with no zero-point term. A binding energy, a top and a reaction energy count from the surface and the molecule apart, and are negative where they lie lower. A reaction's top is its highest saddle, or what stands in for one, and its products may lie higher still. Its barrier is that top above the whole molecule's bound state, as it's given. No barrier was searched between that state and the gas or a path's start, so the desorption barrier is taken as the binding's size. A reaction's values are those of the site where its path was followed, and its product may lie lower at another. A table of the fastest reaction's rates takes each method's own fastest at each temperature. A star marks what is bound to the surface, and ·H a molecule or ligand that has taken up a hydrogen.", "rates": {"about": "Rates are by transition-state theory, from each named method's energies on r²SCAN+rVV10's structures, with a value for each temperature. The spread is the range of the methods' logarithms. rev-vdW-DF2 and optB88-vdW are close kin, so their agreement shows little. Gases are ideal, with their translation, rigid rotation, symmetry number and spin. Calculated vibrations are r²SCAN+rVV10's harmonic ones, of the whole molecule and of the surface's light atoms that it engages. A small imaginary one counts as real, and any under 50 cm⁻¹ is raised to that. Estimated vibrations come from a rule of ours, which turns a gas's rigid motions into soft vibrations and is fitted to calculated ones, so their prefactors are only typical ones. On 919 calculated states, most of them outside that fit, it misses the free energy's thermal part by 12% on average (about 13-fold in a rate at 280 °C), and by far more with bulky ligands, so it's shifted to match a like calculated state where there is one. Where H₂ meets a precursor's fragment, the estimate for a top or an added product is instead the median of the like calculated ones, which misses those by 7% on average. Every site is taken to cover 0.2 nm², to match the calculated one, to ignore its neighbours and to trap each molecule that strikes it while it's empty. Desorption follows from that by detailed balance. “At once” marks a constant over kT/h, about 10¹³ s⁻¹, where this theory fails and no spread is given. A reaction's rate is how fast an unreacted site is converted for good, if that were its only reaction. A product can fall back until its by-product leaves, or until a further step uses it up, which is assumed to take a second. Only the time that a site spends unreacted is counted, so a rate can exceed that step's. An H atom that splits off an arriving molecule on a metal is assumed not to return. The rate includes the wait for a molecule, so it can't exceed the collisions, and methods that all reach that limit may still differ on the barrier. Tunnelling, other conformers and a weakly bound molecule's free gliding are left out, so the spread isn't the whole error. These are single steps on an ideal face, and not rates of growth.", "celsius": [150, 250, 350], "pressures_Pa": {"precursor": 10, "co-reactant": 100}}, "surfaces": {"Mo(110)": {"is": "bare Mo(110)", "work_function_eV": {"r²SCAN+rVV10": 4.74}}, "hydroxylated Si₃N₄": {"is": "β-Si₃N₄(0001) with 6.0 OH and 6.0 NH per nm²", "note": "The crystal's own narrow channels run straight through the slab, to its held back. Its lowest empty level lies at its back.", "slab's_band_edges_from_the_vacuum_eV": {"r²SCAN+rVV10": {"highest_filled": -6.61, "lowest_empty": -1.92}, "HSE06-D3(BJ)": {"highest_filled": -7.25, "lowest_empty": -2.17}}}}, "co_reactant_on_the_clean_surface": {"Mo(110)": {"cell": "1.12 nm², 64 atoms before the gas, 3×3 k-points and 510 eV", "whole_molecule": {"shortest_distances_Å": {"its H to the face's Mo": 1.88}, "its_most_stretched_bond": "H–H, by 17%", "bader_charge_of_the_bound_molecule_e": -0.17, "binding_energy_eV": {"r²SCAN+rVV10": -0.5, "rev-vdW-DF2": -0.4, "optB88-vdW": -0.35, "spread": "0.15 eV (30%)"}, "vibrations": "calculated", "desorption": {"log10_prefactor_per_second_at_250_C": 14.5, "log10_rate_constant_per_second": {"r²SCAN+rVV10": [9.2, 10.2, 10.9], "rev-vdW-DF2": [10.3, 11.1, 11.7], "optB88-vdW": [10.9, 11.6, 12.1], "spread": [1.7, 1.4, 1.2]}}}, "fastest_reaction_by_r²SCAN+rVV10_at_250_C": {"equation": "H₂ → H* + H*", "sort": "scission of its H–H bond", "lengths_at_its_top_Å": {"H–H, parting": 1.06}, "bader_charge_of_the_gas's_atoms_at_its_end_e": -0.98, "barrier_eV": {"r²SCAN+rVV10": 0.05, "rev-vdW-DF2": 0.07, "optB88-vdW": 0.08, "spread": "0.03 eV"}, "top_eV": {"r²SCAN+rVV10": -0.45, "rev-vdW-DF2": -0.34, "optB88-vdW": -0.27, "spread": "0.18 eV (40%)"}, "reaction_energy_eV": {"r²SCAN+rVV10": -1.62, "rev-vdW-DF2": -1.41, "optB88-vdW": -1.33, "spread": "0.29 eV (18%)"}, "vibrations": "calculated"}, "log10_rate_of_the_fastest_reaction_per_site_per_second": {"r²SCAN+rVV10": [6.3, 6.2, 6.2], "rev-vdW-DF2": [6.3, 6.2, 6.1], "optB88-vdW": [6.2, 6.2, 6.1], "spread": [0.1, 0.0, 0.1]}}}, "co_reactant_on_what_the_precursor_leaves_at_250_C": {"hydroxylated Si₃N₄": {"the_fragment": "It's the product of O–H* + Mo(PhEt)₂ → O–Mo(PhEt)(PhEt·H)*. The fragment is taken as given. By r²SCAN+rVV10 at 250 °C and 10 Pa it forms at 10^-8.2 s⁻¹ for each site, and falls back at 10^4.6 s⁻¹. ·H₂ marks a ligand that has taken up two hydrogens. An atom that is called the face's may be the fragment's.", "cell": "1.50 nm², 187 atoms before the gas, 1×1 k-points and 540 eV", "whole_molecule": {"shortest_distances_Å": {"its H to the face's O": 2.59}, "bader_charge_of_the_bound_molecule_e": 0.0, "binding_energy_eV": {"r²SCAN+rVV10": -0.07, "rev-vdW-DF2": -0.08, "optB88-vdW": -0.1, "HSE06-D3(BJ)": -0.09, "ωB97M-V": -0.09, "spread": "0.03 eV"}, "vibrations": "calculated", "desorption": {"log10_prefactor_per_second_at_250_C": 12.8, "log10_rate_constant_per_second": {"r²SCAN+rVV10": ["at once", 13.0, 13.0], "rev-vdW-DF2": [12.9, 12.9, 12.9], "optB88-vdW": [12.6, 12.7, 12.7], "HSE06-D3(BJ)": [12.7, 12.8, 12.7], "ωB97M-V": [12.8, 12.8, 12.8], "spread": [null, 0.3, 0.3]}}}, "fastest_reaction_by_r²SCAN+rVV10_at_250_C": {"equation": "Mo(PhEt)(PhEt·H)* + H₂ → MoH(PhEt)* + PhEt·H₂", "doubts": ["Some of these results are doubtful; see the notes after them."], "sort": "transfer of its hydrogen to the fragment's PhEt·H", "lengths_at_its_top_Å": {"H–H, parting": 1.93, "H–C, forming": 1.53, "Mo–H, forming": 1.68}, "barrier_eV": {"r²SCAN+rVV10": 1.05, "rev-vdW-DF2": 1.11, "optB88-vdW": 1.05, "HSE06-D3(BJ)": 1.07, "ωB97M-V": 1.38, "spread": "0.33 eV (31%)"}, "top_eV": {"r²SCAN+rVV10": 0.98, "rev-vdW-DF2": 1.03, "optB88-vdW": 0.95, "HSE06-D3(BJ)": 0.98, "ωB97M-V": 1.29, "spread": "0.34 eV (35%)"}, "reaction_energy_with_the_by_product_in_the_gas_eV": {"r²SCAN+rVV10": 0.95, "rev-vdW-DF2": 0.91, "optB88-vdW": 1.03, "HSE06-D3(BJ)": 0.79, "ωB97M-V": 0.92, "spread": "0.24 eV (25%)"}, "desorption_barrier_of_the_by_product_eV": {"r²SCAN+rVV10": 0.39, "rev-vdW-DF2": 0.22, "optB88-vdW": 0.5, "HSE06-D3(BJ)": 0.3, "ωB97M-V": 0.1, "spread": "0.40 eV (103%)"}, "vibrations": "calculated and estimated", "log10_prefactor_per_second_at_250_C": 11.1, "notes_on_the_results": {"doubts": ["Another proposed path, which might be lower, came to nothing in DFT.", "Bonds changed as its surface was relaxed, so that may differ from its description."]}}, "other_reactions": [{"equation": "Mo(PhEt)(PhEt·H)* + H₂ → MoH(PhEt)(PhEt·H)* + H*, with that H on an atom that held the fragment", "doubts": ["Some of these results are doubtful; see the notes after them."], "r²SCAN+rVV10": {"top_eV": 0.9}, "notes_on_the_results": {"doubts": ["Bonds changed as its surface was relaxed, so that may differ from its description.", "At its path's end the fragment's metal has lost its last bond to the face, which the equation doesn't show."]}}, {"equation": "Mo(PhEt)(PhEt·H)* + H₂ → Mo(PhEt·H)(H₂)* + PhEt, with the co-reactant's H–H bond parted", "doubts": ["Some of these results are doubtful; see the notes after them."], "r²SCAN+rVV10": {"top_eV": 1.11, "reaction_energy_with_the_by_product_in_the_gas_eV": 0.4}, "notes_on_the_results": {"doubts": ["Its top is a constrained structure, and no saddle.", "Another proposed path, which might be lower, came to nothing in DFT.", "Bonds changed as its surface was relaxed, so that may differ from its description."]}}]}}, "comparison": {"about": "These are calculated steps on ideal slabs, and no forecast of whether or where a film grows, even where the methods agree. A rule that we built on such steps called 22 of 50 published cases of selective deposition rightly (44%), where always saying “no selectivity” gets 25. What follows comes from the same states as the rates above. The precursor's uptake is how often an empty site gains it for at least a second. Where the bound molecule stays that long, every collision is assumed to count, less any that a calculated saddle before that state turns back. Otherwise it's the collisions times the chance of its likeliest reaction that leaves its central atom there. It has a range where a product can fall back or carry that atom off, or where the whole molecule, if it ignored its neighbours, would fill most sites but leaves within a second, as the further step that uses that state up takes a second or no time. Where r²SCAN+rVV10 has a by-product leave within that second, its calculated exit is the further step, and gives no range.", "log10_of_the_precursor's_uptake_on_Mo(110)_over_that_on_hydroxylated Si₃N₄": {"r²SCAN+rVV10": ["14.0 to 16.5", "12.3 to 17.0", "11.2 to 16.5"], "rev-vdW-DF2": ["14.3 to 18.4", "12.6 to 18.5", "11.5 to 18.0"], "optB88-vdW": ["10.2 to 13.7", "9.3 to 14.7", "8.7 to 15.2"], "spread": [4.7, 3.8, 2.8]}, "at_250_C": "By r²SCAN+rVV10, on Mo(110) the precursor binds by 4.0 eV and stays, and is assumed to be taken up at every collision, which is an upper limit, as any barrier on its way in is left out. On Mo(110) its bound state already has a bond far longer than in the gas, and so is partly reacted. On hydroxylated Si₃N₄ the precursor is taken up by reacting (O–H* + Mo(PhEt)₂ → O–Mo(PhEt)(PhEt·H)*), at under 10^-10 s⁻¹, or at about 10^-8 s⁻¹ if that product, which can fall back, is used up at once. On hydroxylated Si₃N₄ that reaction may have an easier way than the one that is given, so the rate may be too low. Its calculated uptake is at least tenfold faster on Mo(110) by all 3 methods."}}